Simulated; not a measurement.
{"material": "K on α-Ga₂O₃(11-20)", "family": "contacts to zinc oxide and gallium oxide", "design": {"semiconductor": "alpha-Ga2O3", "face": "(11-20)", "contact": "K"}, "name": "K on α-Ga₂O₃(11-20)", "semiconductor": "alpha-Ga2O3", "semiconductor_face": "(11-20)", "contact": "K", "contact_structure": "bcc", "contact_space_group": "Im-3m", "spin": "none, so any magnetic order is left out", "terminating_element": null, "segregated_element": null, "method": "Periodic cells of alternating semiconductor and contact, each with two interfaces and its own orientation of the contact, which takes the strain. The learned potential PET-MAD chose each cell's endings and arrangement. Our DFT code then relaxed all but the semiconductor's middle in r²SCAN (PAW, 480 eV). A barrier joins r²SCAN's Fermi level to the bulk's HSE06 band edges through the electrostatic potential in that middle, with spin–orbit coupling in the valence edge. It and the interface energy are means of the cell's two interfaces. The interface energy is against the bulk semiconductor and the strained contact, whose strain energy is the learned potential's, at the chemical potentials given, which are in the middle of any range that is left free, and against the pure element for any added atoms. That with no reservoir has each cell at the potentials that favour it least, of those that the two crystals allow. A relaxation has settled once its forces are under 0.12 eV/Å and the next step promises under 0.03 eV, or once they are under 0.35 eV/Å and two steps have gained under 0.03 eV.", "check_against_measurements": {"summary": "This method failed its comparison with measurements on such contacts. Against published electron barriers of 28 contacts on ZnO and β-Ga₂O₃, it was 0.57 eV off (root mean square), and 0.28 eV too low on average. The difference between two contacts was 0.75 eV off, which is worse than the 0.25 eV of predicting none, as it makes barriers vary with the metal far more than measured ones do. Compounds and interface energies are unchecked. That comparison came before the search was made to favour stoichiometric faces, and a rerun of most of its cases was still worse than predicting none. The calculated gaps of ZnO and β-Ga₂O₃ are only 2.50 and 4.19 eV, against a measured 3.35 (as quoted in Allen's thesis, University of Canterbury, 2008) and 4.88 (as quoted by Mock et al., Physical Review B 96, 245205, 2017), so hole barriers are probably too low. So these values are this method's, and aren't known to be a real contact's.", "properties": {}}, "notes": ["every interface is clean and at 0 K; the search lets the outer 3 to 4 Å of each crystal mix, which for a reactive metal can take up most or all of the contact, as that may be only 11 Å thick", "the search is short and can miss the lowest arrangement, and the barriers have no image lowering or band bending", "the k-mesh is shifted to leave out the zone's centre, so states at a band's very edge aren't sampled; a negative barrier means that the Fermi level lies in the band, and its size is rough", "VASP supplied the band edges' small steps from the k-mesh to the true extrema, and the spin–orbit shift", "in choosing the cells, any more or less O than a stoichiometric face has was priced at whichever end of the semiconductor's range of chemical potentials favours it least"], "caution": "Some of these results are doubtful; see the notes after them.", "electron_barrier_eV": 1.96, "hole_barrier_eV": 2.66, "hse06_band_gap_eV": 4.62, "interface_energy_J_per_m2": -0.66, "interface_energy_with_no_reservoir_J_per_m2": 0.42, "values_are": "means over the cells", "cells_without_a_result": 0, "barrier_standard_error_eV": 2.35, "barrier_standard_error_is": "from the difference between a cell's two interfaces", "chemical_potentials_against_the_elements_eV": {"Ga": -2.59, "O": -1.72, "K": 0.0}, "cells": [{"contact_face": "(110)", "contact_strains_percent": [2.7, -6.7], "area_angstrom2": 38.7, "formula": "Ga34K9O54", "electron_barrier_eV": 1.96, "hole_barrier_eV": 2.66, "interface_energy_J_per_m2": -0.66, "rough_electron_barriers_at_the_semiconductors_upper_and_lower_faces_from_the_field_in_its_middle_eV": [4.31, -0.38], "depth_of_the_deepest_atom_whose_bonding_differs_from_the_bulks_angstrom": 5.8, "k_mesh": [6, 4, 1], "largest_force_eV_per_angstrom": 0.079, "relaxation_settled": true, "thickest_mixed_layer_angstrom": 1.8, "contact_atoms": 9, "contact_atoms_over_3.6_angstrom_from_the_semiconductors": 2, "structure_from_the_learned_potential": {"lattice_angstrom": [[5.325, 0.0, 0.0], [0.659, 7.264, 0.0], [1.385, -0.578, 33.821]], "species": ["K", "K", "K", "O", "O", "O", "O", "Ga", "Ga", "Ga", "Ga", "O", "O", "O", "O", "O", "O", "Ga", "Ga", "Ga", "Ga", "O", "O", "O", "O", "O", "O", "Ga", "Ga", "Ga", "Ga", "O", "O", "O", "O", "O", "O", "Ga", "Ga", "Ga", "Ga", "O", "O", "O", "O", "O", "O", "Ga", "Ga", "Ga", "Ga", "O", "O", "O", "O", "O", "O", "Ga", "Ga", "Ga", "Ga", "O", "O", "O", "O", "O", "O", "Ga", "Ga", "Ga", "Ga", "O", "O", "O", "O", "O", "O", "Ga", "Ga", "Ga", "Ga", "O", "O", "O", "O", "O", "O", "Ga", "K", "Ga", "K", "O", "O", "K", "K", "K", "K"], "cartesian_positions_angstrom": [[3.573, 1.007, -14.412], [1.978, 5.738, -14.249], [0.261, 3.205, -13.596], [0.964, 0.8, -13.55], [2.646, 3.401, -12.387], [5.718, 5.374, -12.248], [3.394, 0.711, -11.966], [1.444, 0.813, -11.793], [1.842, 4.654, -11.226], [4.449, 6.247, -11.172], [3.849, 2.522, -11.112], [2.425, 6.458, -10.708], [0.344, 1.974, -10.739], [3.912, 4.383, -10.414], [2.925, 1.831, -9.631], [1.225, 4.329, -9.49], [5.192, 6.627, -9.498], [1.717, 6.212, -8.798], [1.404, 2.545, -8.793], [4.636, 4.645, -8.697], [4.29, 1.028, -8.616], [0.902, 0.726, -8.069], [4.844, 2.868, -8.002], [3.159, 5.475, -7.796], [5.806, 5.448, -7.254], [2.147, 2.919, -7.027], [3.53, 0.694, -6.953], [1.943, 4.681, -6.251], [1.636, 1.061, -6.24], [4.34, 6.194, -6.213], [4.015, 2.592, -6.215], [3.865, 4.357, -5.505], [2.426, 6.549, -5.509], [5.491, 1.816, -5.285], [2.828, 1.823, -4.735], [1.195, 4.339, -4.523], [5.11, 6.551, -4.508], [1.357, 2.582, -3.738], [4.298, 1.05, -3.738], [4.627, 4.682, -3.738], [1.687, 6.214, -3.738], [0.873, 0.713, -2.982], [4.781, 2.919, -2.982], [3.157, 5.448, -2.76], [5.819, 5.448, -2.225], [3.536, 0.713, -2.003], [2.119, 2.919, -2.003], [4.349, 6.214, -1.246], [1.965, 4.682, -1.246], [1.635, 1.05, -1.246], [4.019, 2.582, -1.246], [3.865, 4.345, -0.489], [2.449, 6.551, -0.489], [5.49, 1.816, -0.267], [2.827, 1.816, 0.267], [1.203, 4.345, 0.489], [5.111, 6.551, 0.489], [1.357, 2.582, 1.246], [4.298, 1.05, 1.246], [4.627, 4.682, 1.246], [1.687, 6.214, 1.246], [0.873, 0.713, 2.003], [4.781, 2.919, 2.003], [3.157, 5.448, 2.225], [0.494, 5.448, 2.76], [3.536, 0.713, 2.982], [2.119, 2.919, 2.982], [4.349, 6.214, 3.738], [1.965, 4.682, 3.738], [1.635, 1.05, 3.738], [4.019, 2.582, 3.738], [3.857, 4.347, 4.4], [2.491, 6.544, 4.441], [5.478, 1.79, 4.636], [2.845, 1.835, 5.352], [1.273, 4.409, 5.556], [5.123, 6.489, 5.539], [4.639, 4.593, 6.063], [1.788, 6.253, 6.17], [4.354, 1.099, 6.366], [1.445, 2.556, 6.479], [0.863, 0.664, 6.908], [4.901, 2.957, 6.86], [3.234, 5.38, 7.116], [0.535, 5.66, 8.701], [3.653, 0.694, 8.18], [1.963, 3.008, 8.253], [4.129, 6.2, 8.491], [1.231, 0.823, 9.321], [1.679, 4.405, 9.354], [4.35, 2.931, 9.163], [3.171, 5.5, 9.991], [0.99, 3.718, 10.985], [3.316, 3.697, 11.964], [5.507, 6.09, 11.317], [5.761, 3.799, 15.729], [3.165, 7.388, 15.328]]}, "structure_relaxed_in_r2scan": {"lattice_angstrom": [[5.325, 0.0, 0.0], [0.659, 7.264, 0.0], [1.389, -0.716, 33.966]], "species": ["K", "K", "K", "O", "O", "O", "O", "Ga", "Ga", "Ga", "Ga", "O", "O", "O", "O", "O", "O", "Ga", "Ga", "Ga", "Ga", "O", "O", "O", "O", "O", "O", "Ga", "Ga", "Ga", "Ga", "O", "O", "O", "O", "O", "O", "Ga", "Ga", "Ga", "Ga", "O", "O", "O", "O", "O", "O", "Ga", "Ga", "Ga", "Ga", "O", "O", "O", "O", "O", "O", "Ga", "Ga", "Ga", "Ga", "O", "O", "O", "O", "O", "O", "Ga", "Ga", "Ga", "Ga", "O", "O", "O", "O", "O", "O", "Ga", "Ga", "Ga", "Ga", "O", "O", "O", "O", "O", "O", "Ga", "K", "Ga", "K", "O", "O", "K", "K", "K", "K"], "cartesian_positions_angstrom": [[3.51, 1.016, -14.402], [1.87, 5.789, -14.342], [0.258, 3.218, -13.66], [0.936, 0.815, -13.492], [2.613, 3.377, -12.346], [5.707, 5.378, -12.244], [3.382, 0.712, -11.942], [1.434, 0.817, -11.759], [1.82, 4.659, -11.238], [4.446, 6.248, -11.165], [3.838, 2.529, -11.1], [2.42, 6.449, -10.696], [0.32, 1.94, -10.672], [3.927, 4.383, -10.41], [2.922, 1.838, -9.617], [1.23, 4.328, -9.488], [5.187, 6.623, -9.488], [1.719, 6.207, -8.8], [1.402, 2.545, -8.788], [4.642, 4.645, -8.699], [4.301, 1.032, -8.625], [0.907, 0.721, -8.059], [4.849, 2.873, -7.992], [3.163, 5.471, -7.793], [5.81, 5.446, -7.252], [2.149, 2.918, -7.025], [3.535, 0.696, -6.96], [1.947, 4.68, -6.251], [1.642, 1.06, -6.24], [4.343, 6.198, -6.217], [4.018, 2.589, -6.216], [3.865, 4.357, -5.506], [2.43, 6.549, -5.51], [5.495, 1.814, -5.286], [2.829, 1.821, -4.74], [1.196, 4.339, -4.528], [5.112, 6.552, -4.513], [1.357, 2.582, -3.738], [4.298, 1.05, -3.738], [4.627, 4.682, -3.738], [1.687, 6.214, -3.738], [0.873, 0.713, -2.982], [4.781, 2.919, -2.982], [3.157, 5.448, -2.76], [5.819, 5.448, -2.225], [3.536, 0.713, -2.003], [2.119, 2.919, -2.003], [4.349, 6.214, -1.246], [1.965, 4.682, -1.246], [1.635, 1.05, -1.246], [4.019, 2.582, -1.246], [3.865, 4.345, -0.489], [2.449, 6.551, -0.489], [5.49, 1.816, -0.267], [2.827, 1.816, 0.267], [1.203, 4.345, 0.489], [5.111, 6.551, 0.489], [1.357, 2.582, 1.246], [4.298, 1.05, 1.246], [4.627, 4.682, 1.246], [1.687, 6.214, 1.246], [0.873, 0.713, 2.003], [4.781, 2.919, 2.003], [3.157, 5.448, 2.225], [0.494, 5.448, 2.76], [3.536, 0.713, 2.982], [2.119, 2.919, 2.982], [4.349, 6.214, 3.738], [1.965, 4.682, 3.738], [1.635, 1.05, 3.738], [4.019, 2.582, 3.738], [3.864, 4.347, 4.391], [2.488, 6.544, 4.432], [5.475, 1.785, 4.62], [2.848, 1.836, 5.341], [1.276, 4.397, 5.542], [5.126, 6.488, 5.53], [4.65, 4.585, 6.056], [1.781, 6.244, 6.167], [4.371, 1.1, 6.35], [1.46, 2.56, 6.484], [0.883, 0.665, 6.891], [4.91, 2.949, 6.853], [3.228, 5.366, 7.094], [0.546, 5.629, 8.583], [3.678, 0.694, 8.167], [1.976, 2.999, 8.265], [4.139, 6.198, 8.442], [1.268, 0.806, 9.289], [1.688, 4.425, 9.327], [4.366, 2.925, 9.161], [3.177, 5.527, 9.951], [0.99, 3.827, 10.99], [3.318, 3.787, 11.941], [5.485, 6.198, 11.217], [5.71, 3.811, 15.736], [3.184, 7.442, 15.336]]}}], "notes_on_the_results": {"notes": ["at electron barriers under 0.27 eV the Fermi level is inside r²SCAN's own conduction band, whose electrons may hold the barrier up", "at hole barriers under 0.80 eV the Fermi level is inside r²SCAN's own valence band, whose holes may hold the barrier up", "in its cell the two crystals have mixed, so the interface isn't abrupt: the barrier there is that of the mixed layer found, and not of the contact's own crystal and face, and the interface energy includes the heat of that reaction, as far as this thin cell and short search let it go", "the search could add or remove atoms at the chemical potentials given, as if from a reservoir, and the interface energy includes what that gained; had the two crystals been their only source, with pure elements left over, the same cells would give 0.42 J/m², or less if those elements reacted in turn"]}, "run_times": ["structure search with the learned potential PET-MAD (97 atoms): 693 s on 16 vCPUs (AMD EPYC).", "r²SCAN relaxation in our DFT code (97 atoms): 234 s on 16 vCPUs (Intel Xeon).", "r²SCAN single point in our DFT code (97 atoms): 405 s on 16 vCPUs (Intel Xeon)."]}